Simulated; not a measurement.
{"conductor": "HfN (rock salt)", "boundary": "Σ5 (310)[001] symmetric tilt boundary", "disorientation_deg": 36.9, "series": ["The resistance of grain boundaries in HfN (rock salt): symmetric tilt about [001]", "The resistance of grain boundaries in HfN (rock salt): the misorientation of the (310) twin, on other planes through [001]", "The resistance of the Σ5 (310)[001] symmetric tilt boundary in cubic conductors"], "method": "Landauer transmission at zero bias between two semi-infinite perfect crystals, from plane-wave PAW DFT in our DFT code, in r²SCAN, PBEsol and LAK (the meta-GGA of Lebeda, Aschebrock and Kümmel), all on one structure. The junction's potential comes from a slab of 268 atoms, with about 15 Å or more of each crystal, k-points that span 57 Å or more, Fermi–Dirac occupations at 300 K and no search for lower electronic states. Each crystal's potential comes from a bulk run of its own. The plane waves fade out smoothly around 510 eV in r²SCAN, 480 eV in PBEsol and 570 eV in LAK. The conductance per area, G, is averaged over the electrons' energies at 300 K, with the atoms at rest, and is summed over 154 inequivalent k-points in r²SCAN, which the program refined. With G₁ and G₂ the perfect crystals' ballistic conductances, the specific resistance is 1/G − (1/G₁ + 1/G₂)/2, a formula that takes the arriving electrons' directions to be randomised. 1 fΩ m² is 10⁻¹⁵ Ω m². In r²SCAN, PBEsol and LAK we left out the program's second self-consistent run, at 300 K and on refined k-points.", "structure_found_by": "The clean boundary is flat, ordered and at 0 K. 660 trials on interatomic potentials, ranked by the learned potential PET-MAD, proposed its forms, at the crystal's own composition. r²SCAN relaxed the best in a periodic bicrystal, whose boundaries are about 13 Å apart, and this is the lowest that ended soundly, or the simplest that ties with it. It was then set between two perfect crystals at r²SCAN's lattice, which were held at the offset of that bicrystal's grains, and r²SCAN relaxed the 19 Å between them again, in a slab with about 7 Å or more of each.", "tests": "On 15 ordered grain boundaries in 11 conductors, 25 Å of each crystal in the slab changed the resistance by at most 0.5%. Relaxing a region about 10 Å thicker around each of those boundaries changed its resistance by at most 2%. As a second code, SIESTA with TBtrans repeated 200 of our smaller ordered boundaries in PBEsol, on the same structures and by the same formula. Of those, 95 had a guest, and 183 were drawn at random. It gave no result on 2 more. Our DFT code's whole resistance differed from SIESTA's by a median 1.3%, and by at most 20%.", "lab_check": "We found no usable measurement of the resistance of a boundary or fault in such a compound. On elemental metals' clean boundaries this method missed its lab check, as in earlier studies, since real polycrystals resisted up to several times as much.", "doubts": ["Some of these results are doubtful; see the notes after them."], "results": {"r²SCAN": {"specific_resistance_fOhm_m2": 1.92, "conductance_per_fOhm_m2": 0.3536, "perfect_crystal's_ballistic_conductance_per_fOhm_m2": 1.11, "percent_of_channels_reflected": 68.0, "program's_estimate_of_the_k_sum's_error_in_the_conductance_percent": 0.7}, "PBEsol": {"specific_resistance_fOhm_m2": 1.81, "conductance_per_fOhm_m2": 0.3686, "perfect_crystal's_ballistic_conductance_per_fOhm_m2": 1.11, "percent_of_channels_reflected": 66.8, "program's_estimate_of_the_k_sum's_error_in_the_conductance_percent": 0.6}, "LAK": {"specific_resistance_fOhm_m2": 1.96, "conductance_per_fOhm_m2": 0.3483, "perfect_crystal's_ballistic_conductance_per_fOhm_m2": 1.1, "percent_of_channels_reflected": 68.3, "program's_estimate_of_the_k_sum's_error_in_the_conductance_percent": 0.7}, "PBEsol+SOC": {"no_result": "It ran out of memory."}}, "range_across_methods_as_percent_of_their_mean": 7.9, "resistivity_that_one_such_boundary_across_a_line_every_10_nm_would_add_uOhm_cm": {"r²SCAN": 19.2, "PBEsol": 18.1, "LAK": 19.6}, "copper_calculated_likewise": {"boundary": "Σ5 (210)[001] symmetric tilt boundary", "specific_resistance_fOhm_m2": {"r²SCAN": 0.142, "PBEsol": 0.14, "LAK": 0.146}, "this_boundary's_over_that": {"r²SCAN": 14, "PBEsol": 13, "LAK": 13}}, "the_boundary": {"about": "In r²SCAN, for the clean boundary in the periodic bicrystal. A bond joins unlike atoms within 2.83 Å. An atom is disturbed if its neighbours lie, as a root mean square, over a tenth of the shortest bond from their places in either grain.", "lattice_constants_A": [4.525, 4.525, 4.525], "energy_J_m2": 1.673, "excess_volume_A3_per_A2": 0.76, "repeat's_area_A2": 64.8, "the_boundary's_plane_is": "no mirror or glide plane", "disturbed_atoms_per_nm2": 54.0, "net_bonds_missing_per_nm2": 13.9, "shortest_distances_A": {"bicrystal": {"Hf–Hf": 2.97, "Hf–N": 2.13, "N–N": 3.0}, "bulk": {"Hf–Hf": 3.2, "Hf–N": 2.26, "N–N": 3.2}}}, "its_electrons": {"method": "r²SCAN", "percent_reflected_at_0.15_eV_below_the_Fermi_level_at_it_and_0.15_eV_above": [68, 68, 68], "least_and_most_Bader_charge_e": {"between_the_crystals": {"N": [-2.04, -1.82], "Hf": [1.29, 2.18]}, "in_the_lower_crystal": {"N": -2.02, "Hf": 2.02}}}, "structure": {"repeat_in_the_plane_A": [[4.5253, 7.1552, 0.0], [-4.5253, 7.1552, 0.0]], "lower_crystal": {"fills_the_heights_below_A": 3.822, "vectors_A": [[-4.5253, 0.0, 0.0], [0.0, -7.1552, 0.0], [2.2627, -2.1466, 0.7155]], "atoms_A": [["Hf", 0.0, 7.375, 6.327], ["N", 2.263, 5.944, 9.189]]}, "atoms_between_A": [["N", 0.001, 13.811, 4.162], ["N", -0.001, 6.656, 4.162], ["Hf", -2.263, 6.664, 4.189], ["Hf", 2.263, 6.655, 4.196], ["N", -2.263, 4.51, 4.89], ["N", 2.263, 4.508, 4.889], ["Hf", 0.009, 4.514, 4.897], ["Hf", -0.009, 11.669, 4.897], ["N", 0.003, 2.363, 5.619], ["N", -0.003, 9.518, 5.619], ["Hf", -2.263, 9.53, 5.616], ["Hf", 2.263, 9.515, 5.62], ["N", -2.263, 7.387, 6.346], ["N", 2.263, 7.381, 6.343], ["Hf", -0.005, 7.37, 6.305], ["Hf", 0.005, 0.215, 6.305], ["Hf", 2.263, 5.225, 7.04], ["N", 0.002, 5.228, 7.042], ["N", -0.002, 12.383, 7.042], ["Hf", -2.263, 5.225, 7.061], ["Hf", 0.017, 10.234, 7.756], ["Hf", -0.017, 3.079, 7.756], ["N", 2.263, 10.242, 7.76], ["N", -2.263, 10.258, 7.782], ["Hf", 2.263, 8.132, 8.486], ["Hf", -2.263, 8.136, 8.499], ["N", 0.002, 8.107, 8.497], ["N", -0.002, 0.952, 8.497], ["N", -2.263, 5.947, 9.151], ["N", 2.263, 5.955, 9.164], ["Hf", 0.018, 13.082, 9.187], ["Hf", -0.018, 5.926, 9.187], ["Hf", -2.263, 3.797, 9.91], ["N", -0.009, 10.968, 9.937], ["N", 0.009, 3.813, 9.937], ["Hf", 2.263, 3.823, 9.984], ["N", 2.263, 8.807, 10.64], ["N", -2.263, 8.914, 10.738], ["Hf", -0.011, 8.843, 10.763], ["Hf", 0.011, 1.688, 10.763], ["Hf", -2.263, 6.773, 11.166], ["N", -0.002, 6.656, 11.218], ["N", 0.002, 13.811, 11.218], ["Hf", 2.263, 6.64, 11.229], ["N", 2.263, 4.693, 12.154], ["Hf", -0.299, 4.792, 12.487], ["Hf", 0.299, 11.947, 12.487], ["N", -0.008, 9.603, 12.807], ["N", 0.008, 2.448, 12.807], ["Hf", 2.263, 9.397, 12.816], ["Hf", -2.263, 9.771, 12.837], ["N", -2.263, 4.21, 13.663], ["Hf", 2.263, 6.177, 14.164], ["N", 0.007, 13.374, 14.24], ["N", -0.007, 6.219, 14.24], ["Hf", -2.263, 6.3, 14.287], ["Hf", 0.016, 1.36, 14.738], ["Hf", -0.016, 8.515, 14.738], ["N", -2.263, 8.483, 14.867], ["N", 2.263, 8.403, 14.885], ["Hf", 2.263, 10.556, 15.636], ["N", 0.023, 10.486, 15.789], ["N", -0.023, 3.331, 15.789], ["Hf", -2.263, 10.505, 15.789], ["Hf", -0.022, 12.637, 16.31], ["Hf", 0.022, 5.482, 16.31], ["N", 2.263, 5.538, 16.325], ["N", -2.263, 5.52, 16.381], ["Hf", 2.263, 7.658, 17.024], ["N", 0.0, 7.658, 17.03], ["N", 0.0, 0.503, 17.03], ["Hf", -2.263, 7.678, 17.059], ["N", 2.263, 9.79, 17.829], ["N", -2.263, 9.795, 17.837], ["Hf", 0.011, 9.771, 17.862], ["Hf", -0.011, 2.616, 17.862], ["N", -0.002, 4.788, 18.503], ["N", 0.002, 11.943, 18.503], ["Hf", 2.263, 4.807, 18.522], ["Hf", -2.263, 4.802, 18.524], ["N", 2.263, 6.95, 19.212], ["N", -2.263, 6.932, 19.227], ["Hf", 0.0, 6.916, 19.26], ["Hf", 0.0, 14.071, 19.26], ["N", 0.004, 9.073, 19.969], ["N", -0.004, 1.918, 19.969], ["Hf", -2.263, 9.069, 19.955], ["Hf", 2.263, 9.064, 19.987], ["N", 2.263, 4.062, 20.672], ["N", -2.263, 4.067, 20.663], ["Hf", -0.004, 4.079, 20.676], ["Hf", 0.004, 11.234, 20.676], ["N", 0.0, 6.21, 21.411], ["N", 0.0, 13.365, 21.411], ["Hf", -2.263, 6.207, 21.399], ["Hf", 2.263, 6.214, 21.389], ["N", -2.263, 8.361, 22.114], ["N", 2.263, 8.356, 22.132], ["Hf", -0.003, 1.209, 22.077], ["Hf", 0.003, 8.365, 22.077]], "upper_crystal": {"fills_the_heights_above_A": 22.47, "vectors_A": [[4.5253, 0.0, 0.0], [0.0, 7.1552, 0.0], [-2.2627, 2.1466, 0.7155]], "atoms_A": [["Hf", 0.0, 6.935, 19.25], ["N", -2.263, 8.366, 22.112]]}}, "notes_on_the_results": {"doubts": ["Few or none of the search's random starts led straight to this form, so a lower one may well exist.", "In the transmission's longer slab r²SCAN leaves a force of 0.36 eV/Å on a relaxed atom."]}, "run_times": ["r²SCAN relaxation between two leads, in our DFT code (180 atoms): 644 s on 32 vCPUs (AMD EPYC).", "r²SCAN transmission in our DFT code, in which at least one calculation stopped for want of memory: 686 s on 32 vCPUs (AMD EPYC 9755).", "r²SCAN transmission in our DFT code (268 atoms): 179 s on one H100.", "PBEsol transmission in our DFT code, in which at least one calculation stopped for want of memory: 1,181 s on 32 vCPUs (AMD EPYC).", "PBEsol transmission in our DFT code (268 atoms): 159 s on one H100.", "LAK transmission in our DFT code, in which at least one calculation stopped for want of memory: 238 s on 32 vCPUs (AMD EPYC 9755).", "LAK transmission in our DFT code (268 atoms): 227 s on one H100.", "transmission in our DFT code, with no result as it ran out of memory, 2 runs: 42 to 47 s each on one H100.", "PBEsol+SOC transmission in our DFT code, in which at least one calculation stopped for want of memory, 2 runs: 3 to 4 s each on 32 vCPUs (AMD EPYC)."]}